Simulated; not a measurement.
{"formula": "Sc2W3O12", "space_group": "Pbcn", "property": "Seebeck coefficient against doping and temperature", "of": {"carriers": "electrons"}, "method": {"name": "Boltzmann equation at a constant relaxation time, on r²SCAN's bands with spin–orbit coupling", "program": "The DFT code and BoltzTraP2 26.3.1", "known_error": "In our only tests with gaps over 1 eV in r²SCAN, on three oxides and TiCoSb, whose gaps reach 2.2 eV, it fell short of all 14 measured coefficients, typically by a third. Our checks add no k-points between the lines that a note describes, so a value can occasionally be off by several times what they show, above all where many bands cross near an edge, as in a supercell."}, "notes": ["Each mass is that of one parabolic band with as many electrons and the same conductivity or Seebeck coefficient.", "The values without an axis are for grains of all orientations side by side.", "While one sign of carrier conducts, the coefficient depends on how the relaxation time changes with energy, and not on its length. The second set of values has scattering in proportion to the density of states, which in doped crystals missed measurements by more, nearly always falling short, and sometimes had the wrong sign.", "The highest power factor is sought among the dopings of 10¹⁷ to 10²¹ per cm³ that give the coefficient the carriers' own sign, and leave the Fermi level within 0.5 eV of the gap.", "Doping only moves the Fermi level in the static crystal's bands, which is crude at 10²¹ per cm³. Phonon drag and polarons are left out, and whether the crystal can be so doped or so heated isn't calculated.", "The remaining notes are on the crystal's structure and ground state.", "In a wide-gap oxide of Ti, V, Nb, Ta, Mo or W, the gap in r²SCAN is typically 0 to 15% below the measured edge of absorption, by our tests."], "values": {"net_doping_per_cm3": [1e+18, 1e+19, 1e+20, 1e+21], "seebeck_coefficient_microvolt_per_K": {"300 K": [-613, -415, -221, -64], "600 K": [-692, -494, -297, -112], "900 K": [-736, -538, -340, -147]}, "seebeck_coefficient_with_scattering_by_density_of_states_microvolt_per_K": {"300 K": [-574, -376, -179, -3], "600 K": [-641, -443, -245, -54], "900 K": [-688, -490, -292, -97]}, "seebeck_coefficient_by_axis_microvolt_per_K": {"a": {"300 K": [-735, -539, -364, -151], "600 K": [-795, -596, -396, -181], "900 K": [-802, -603, -404, -197]}, "b": {"300 K": [-609, -410, -214, -46], "600 K": [-679, -481, -284, -96], "900 K": [-724, -526, -328, -135]}, "c": {"300 K": [-609, -411, -216, -53], "600 K": [-683, -484, -287, -100], "900 K": [-726, -527, -330, -136]}}, "conductivity_over_relaxation_time_1e18_per_ohm_m_s": {"300 K": [0.017, 0.17, 1.7, 12], "600 K": [0.012, 0.12, 1.1, 8.4], "900 K": [0.0079, 0.078, 0.76, 6.1]}, "conductivity_over_relaxation_time_by_axis_1e18_per_ohm_m_s": {"a": {"300 K": [0.0019, 0.019, 0.21, 5.0], "600 K": [0.0036, 0.036, 0.37, 4.3], "900 K": [0.0035, 0.035, 0.35, 3.5]}, "b": {"300 K": [0.026, 0.26, 2.5, 15], "600 K": [0.016, 0.16, 1.5, 10], "900 K": [0.01, 0.1, 0.97, 7.4]}, "c": {"300 K": [0.025, 0.25, 2.4, 15], "600 K": [0.016, 0.16, 1.5, 11], "900 K": [0.01, 0.099, 0.97, 7.4]}}, "fermi_level_above_the_conduction_band_bottom_eV": {"300 K": [-0.13, -0.07, 0.0, 0.11], "600 K": [-0.31, -0.19, -0.07, 0.07], "900 K": [-0.53, -0.35, -0.17, 0.03]}, "conductivity_mass_in_electron_masses": {"300 K": [1.6, 1.6, 1.7, 2.4], "600 K": [2.4, 2.4, 2.5, 3.3], "900 K": [3.6, 3.6, 3.7, 4.6]}, "seebeck_mass_in_electron_masses": {"300 K": [2.5, 2.5, 2.5, 2.2], "600 K": [2.3, 2.3, 2.3, 2.1], "900 K": [2.2, 2.2, 2.2, 2.0]}, "highest_power_factor_over_relaxation_time_1e10_W_per_m_K2_s": {"300 K": 9.0, "600 K": 14, "900 K": 14}, "doping_at_that_power_factor_per_cm3": {"300 K": 2e+20, "600 K": 4e+20, "900 K": 6e+20}, "seebeck_coefficient_at_that_power_factor_microvolt_per_K": {"300 K": -164, "600 K": -186, "900 K": -194}, "gap_of_these_bands_eV": 4.6}, "structure": {"cell": {"a": 13.365, "b": 9.621, "c": 9.718}, "sites": [["Sc", "8d", 0.119, 0.2493, 0.0342], ["W", "4c", 0, 0.9755, 0.25], ["W", "8d", 0.1444, 0.3959, 0.3809], ["O", "8d", 0.0275, 0.3216, 0.4247], ["O", "8d", 0.0604, 0.1301, 0.8742], ["O", "8d", 0.0904, 0.0828, 0.1689], ["O", "8d", 0.1397, 0.4219, 0.9081], ["O", "8d", 0.1692, 0.3634, 0.2044], ["O", "8d", 0.2392, 0.3212, 0.4853]], "relaxed_in": "r²SCAN", "starting_structure": "a measured one from the Crystallography Open Database"}, "ground_state": {"method": "r²SCAN", "program": "dft", "energy_above_hull_meV_per_atom": 0, "magnetic_order": "none"}, "notes_on_the_results": {"notes": ["The bands have a gap of 4.60 eV, against a gap of 4.61 eV without spin–orbit coupling.", "The sums count the calculated bands' states within 1.2 eV of the band edges, with BoltzTraP2's limit on the Fermi function's argument (fd._FD_XMAX) set to 60. For the second set, our script finds the mean squared velocity at each energy in bins of 0.005 meV, on up to eight randomly shifted k-meshes.", "BoltzTraP2 interpolated the bands from 225 k-points that symmetry leaves distinct, and misses further points near the edges by about 2 meV. The crystal's lattice planes lie up to 13.4 Å apart, so each k-point near a band edge was put on a line of 16 across the zone, at right angles to those planes. As a check, the sums were repeated with lines of half as many, and with a Fourier series that is smoother from one line to the next, each time with other random shifts. That changes the given tables of Seebeck coefficients and conductivities by 3% or less, with a coefficient's size taken as at least 86 μV/K and at most 500."]}, "run_times": {"this_property": ["r²SCAN+SOC single point with band energies, 3 runs (68 atoms, 8 k-points): from 98 s (bands at 12 k-points) to 4.6 min (bands at 41 k-points) on 16 vCPUs (AMD EPYC), summing to 9.7 min.", "r²SCAN+SOC single point with band energies, 3 runs (68 atoms, 8 k-points): from 5.4 min (bands at 57 k-points) to 15 min (bands at 56 k-points) on 16 vCPUs (Intel Xeon), summing to 27 min.", "BoltzTraP2, band interpolation and Boltzmann transport, 3 runs (68 atoms, 75 bands): from 44 s (125 irreducible k-points) to 48 s (225 irreducible k-points) on 4 vCPUs (Intel Xeon), summing to 2.3 min.", "Together these used 9.9 vCPU-hours."]}}